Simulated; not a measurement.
{"formula": "Dy5CoSb2", "space_group": "Pnma", "property": "Bader charges", "method": {"name": "r²SCAN+rVV10, with Bader's analysis of the density", "program": "our DFT code", "known_error": "In our tests on ten compounds of lanthanides with 4f in the core, our DFT code's charge on the lanthanide was 0.03 to 0.08 e higher than VASP's, and no other element's differed by more."}, "notes": ["Sites are numbered by element in the order of the structure's list, and are given only where an element's atoms differ by 0.05 e or more.", "A Bader charge is not an oxidation state: in a salt it's usually smaller, and in an alloy it also counts how the atoms share the space.", "Our own script averages the atoms' charges, and gives any maximum of the density on a bond between two like atoms of a non-metal or metalloid to those atoms.", "The values leave out spin–orbit coupling.", "The remaining notes are on the crystal's structure and ground state.", "Dy is calculated as trivalent, with its 4f electrons held in the core, so their moment and levels are left out. Its PAW file is pslibrary's, regenerated with an added f projector that was set by agreement with VASP.", "r²SCAN+rVV10 can give a metal moments that are too large, or that the real one lacks, and can choose the wrong order."], "caution": "Some of these results are doubtful; see the notes after them.", "structure": {"cell": {"a": 12.067, "b": 8.692, "c": 7.832}, "sites": [["Dy", "4c", 0.002, 0.25, 0.0456], ["Dy", "4c", 0.1946, 0.25, 0.6247], ["Dy", "4c", 0.2966, 0.25, 0.1556], ["Dy", "8d", 0.0647, 0.5352, 0.3215], ["Co", "4c", 0.0103, 0.25, 0.4345], ["Sb", "8d", 0.1728, 0.0077, 0.9297]], "relaxed_in": "r²SCAN+rVV10", "starting_structure": "a calculated one from the Materials Project"}, "values": {"mean_charges_e": null}, "ground_state": {"method": "r²SCAN+rVV10", "program": "our DFT code", "energy_above_hull_meV_per_atom": 0, "magnetic_order_without_4f_moments": "antiferromagnetic", "kind_of_order_is_decided_in_this_method": false}, "notes_on_the_results": {"notes": ["A run for this analysis departs from the ground state's: a moment differs by 1.32 μB. So one of the two isn't converged, or they are in different states. For that reason its figures, which follow, don't count as the crystal's values.", "Bader charges, in e, as each element's mean: Dy +1.22, Co −2.29 and Sb −1.89.", "Where an element's atoms differ, their charges by site are: Dy1 +1.15, Dy2 +1.33, Dy3 +1.38 and Dy4 +1.11.", "The atoms' regions have mean volumes, in Å³, of: Dy 20.2, Co 28.8 and Sb 37.8.", "The remaining notes are on the crystal's structure and ground state.", "The magnetic order is undecided, since the lowest states are too close to rank with confidence.", "A further run with spin–orbit coupling ended with markedly other moments than the ground state's, which may or may not be the coupling's doing."]}, "run_times": {"this_property": ["Our DFT code, r²SCAN+rVV10 single point with Bader charges (32 atoms, 120 k-points, spin-polarised): 36 min on 32 vCPUs (Intel Xeon)."]}}